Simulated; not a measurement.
{"formula": "Pr3OsO7", "space_group": "Cmcm", "property": "band gap and magnetic moments under pressure", "method": {"name": "r²SCAN, from cells of slightly less and more volume with the shape and atoms relaxed, at 0 K", "program": "our DFT code", "known_error": "In our tests of r²SCAN on nine mostly stiff crystals without moments, the gap's dE/d ln V was on average 1.0 eV from the measured one and its dE/dP 7 meV per GPa, though a soft crystal's error per GPa can be many times that, and those tests say nothing of a magnet's slopes; none of those tests used our PAW files with 4f in the core."}, "notes": ["With 4f held in the core, the band edges are those of the other electrons, and the real crystal may have a 4f level between them.", "The slopes leave out spin–orbit coupling, which can change them.", "The remaining notes are on the crystal's structure and ground state.", "Pr is calculated as trivalent, with its 4f electrons held in the core, so their moment and levels are left out. Its PAW file is pslibrary's, regenerated with an added f projector that was set by agreement with VASP.", "Pr's filled 4f level can really lie above the anions' bands, and narrow the gap greatly.", "With spin–orbit coupling a gap in r²SCAN is usually too narrow, so it needn't be nearer the real one than the gap without.", "The ground state's values with spin–orbit coupling are our DFT code's without it, plus the changes that VASP finds in r²SCAN, since our DFT code can't add it with our PAW files that hold 4f electrons in the core.", "The magnetic orders were compared without spin–orbit coupling, which is strong on Os, and can change which is lowest.", "r²SCAN can choose the wrong magnetic order, or give one to a crystal that really has none."], "caution": "The crystal's structure or ground state is in some doubt; see the notes after the results.", "structure": {"cell": {"a": 11.078, "b": 7.501, "c": 7.592}, "sites": [["Pr", "4a", 0, 0, 0], ["Pr", "8g", 0.2229, 0.3078, 0.25], ["Os", "4b", 0, 0.5, 0], ["O", "4c", 0, 0.4271, 0.25], ["O", "8g", 0.1313, 0.0282, 0.25], ["O", "16h", 0.124, 0.3157, 0.5381]], "relaxed_in": "r²SCAN", "starting_structure": "a calculated one from the Materials Project"}, "values": {"gap_slope_with_pressure_meV_per_GPa": -12.8, "gap_slope_with_log_volume_eV": 1.66, "least_direct_gap_slope_with_log_volume_eV": 1.46, "log_moment_slope_with_log_volume": 0.03, "hydrostatic_bulk_modulus_GPa": 129}, "ground_state": {"method": "r²SCAN", "program": "our DFT code", "energy_above_hull_meV_per_atom": 0, "band_gap_eV": 1.24, "band_gap_with_spin_orbit_eV": 0.91, "magnetic_order_without_4f_moments": "antiferromagnetic"}, "notes_on_the_results": {"notes": ["With 2% less and more volume (steps of 0.02 in ln V), and the shape and atoms relaxed, in the same magnetic order, the pressure changes by +2.65 and −2.51 GPa, which is a bulk modulus of 129 GPa. Each 1% of volume changes a by 0.10%, b by 0.57% and c by 0.32%.", "The r²SCAN gap changes by −33 meV when squeezed and by +34 meV when stretched, so dE/d ln V is 1.66 eV and dE/dP is −12.8 meV per GPa.", "The least direct gap changes by −29 meV when squeezed and by +30 meV when stretched, so its dE/d ln V is 1.46 eV and its dE/dP is −11.4 meV per GPa.", "The integral of the spin density's size, which is 0.25 μB per atom, changes by −0.08% when squeezed and by +0.04% when stretched, so d ln m/d ln V is 0.03.", "The remaining notes are on the crystal's structure and ground state.", "The ground state's band edges weren't searched for again with spin–orbit coupling, so its gap with that may be too wide.", "Without a U, the gap in r²SCAN of a compound with moments on an open d shell can be several times too narrow."]}, "run_times": {"this_property": ["Our DFT code, r²SCAN relaxation in a fixed cell, 7 runs (44 atoms, 75 k-points, spin-polarised): from 84 s (2 steps) to 2.7 min (4 steps) on 16 vCPUs (AMD EPYC), summing to 13 min.", "Our DFT code, r²SCAN single point with band energies, 3 runs (44 atoms, 75 k-points, bands at 40 k-points, spin-polarised): 68 to 87 s each on 16 vCPUs, summing to 3.9 min.", "Together these used 4.6 vCPU-hours."]}}